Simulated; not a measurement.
{"formula": "KCu3S2", "space_group": "C2/m", "property": "the gap in a hybrid whose exact exchange follows the crystal's screening at every distance", "method": {"name": "a range-separated dielectric-dependent hybrid, starting from the crystal as relaxed in r²SCAN", "program": "dft", "run_in": "DD-RSH-CAM with spin–orbit coupling", "in_general": "DD-RSH-CAM (Chen et al., 2018, Phys. Rev. Materials 2, 073803) has full exact exchange at short range, and at long range a share 1/ε∞, by r²SCAN. Elements beyond Ni bring spin–orbit coupling, except beside some lanthanides. Zero-point motion is omitted. On 37 semiconductors without O or Cu, at measured cells, its mean error was 0.16 eV, and plain HSE06's 0.22. Many oxides' gaps are 0.5 to 1 eV too wide. The DFT code gives the permittivity, the screening and the levels. Our own scripts fit the range, and find the band edges, taking levels between the k-mesh's points from a like hybrid of shorter range.", "caveats": ["In our tests DD-RSH-CAM gives Cu₂O its measured gap, but makes those of CuCl, CuBr and CuI 0.5 to 0.8 eV too wide."]}, "notes": ["The DFT code calculated the crystal as relaxed in r²SCAN, with no atom moved, and made its orbitals self-consistent in the dielectric-dependent hybrid DD-RSH-CAM. Here its share of exact exchange falls from 100% at short range to 13.9% at long range, and the rest is PBE's. The share is half way down when two electrons are 0.37 Å apart.", "In our tests DD-RSH-CAM gives Cu₂O its measured gap, but makes those of CuCl, CuBr and CuI 0.5 to 0.8 eV too wide."], "caution": "Some of these results are doubtful; see the notes after them.", "values": {"band_gap_by_DD-RSH-CAM_in_eV": 2.02, "excess_of_the_least_direct_gap_over_the_band_gap_by_DD-RSH-CAM_in_eV": 0.11, "electronic_permittivity_by_r²SCAN": 7.19, "inverse_range_of_the_screening_in_Å⁻¹": 1.3}, "structure": {"cell": {"a": 14.52, "b": 3.869, "c": 8.246, "beta": 113.04}, "sites": [["K", "4i", 0.1338, 0, 0.0434], ["Cu", "4i", 0.0649, 0, 0.4115], ["Cu", "4i", 0.31, 0, 0.5799], ["Cu", "4i", 0.4061, 0, 0.3614], ["S", "4i", 0.1935, 0, 0.691], ["S", "4i", 0.4774, 0, 0.7589]], "relaxed_in": "r²SCAN", "starting_structure": "a measured one from the Crystallography Open Database"}, "notes_on_the_results": {"notes": ["The share at long range is the inverse of the electronic permittivity, which by perturbation theory in r²SCAN is 7.19, the mean of the principal values 5.23, 8.14 and 8.19. One share is a rough description of screening that differs so much by direction.", "The inverse range, μ = 1.30 Å⁻¹, is fitted to the screening, as calculated at 880 wavevectors in the random-phase approximation on r²SCAN's bands.", "Band gap in DD-RSH-CAM, with spin–orbit coupling: 2.02 eV, indirect, from the zone-boundary point k = (1, 0, −0.5) to Γ. The least direct gap is 2.13 eV, at Γ. Without the coupling the band gap is the same. The change that the coupling makes was found on a coarser k-mesh. Here k is in the reciprocal axes of the conventional cell."]}, "run_times": {"this_calculation": ["r²SCAN DFPT permittivity and Born charges with their ground state (12 atoms, 108 k-points, 450-point k-mesh for the density and further k-points of its own for the field's response): 3.0 min on 16 vCPUs (AMD EPYC).", "RPA@r²SCAN dielectric matrix at one q-point with its ground state (12 atoms, 3 k-points, 889 empty bands, 150 eV screening cutoff): 18 s on 16 vCPUs (Intel Xeon).", "DD-RSH-CAM single point, 2 runs (12 atoms): 64 s (36 k-points) and 2.4 min (80 k-points) on 16 vCPUs.", "DD-RSH-CAM's screened stand-in single point with band energies, 2 runs (12 atoms, bands at 3 k-points): 99 s (36 k-points) and 5.4 min (80 k-points) on 16 vCPUs.", "r²SCAN+SOC single point with band energies (12 atoms, 60 k-points, with a search for the band edges over many further k-points): 11 s on 16 vCPUs (AMD EPYC).", "DD-RSH-CAM+SOC single point (12 atoms, 36 k-points): 7.3 min on 16 vCPUs (Intel Xeon).", "DD-RSH-CAM's screened stand-in+SOC single point with band energies (12 atoms, 36 k-points, bands at 1 k-point): 2.8 min on 32 vCPUs (AMD EPYC).", "Together these used 7.2 vCPU-hours."]}}